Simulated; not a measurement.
{"formula": "NaPuGe2Br8", "space_group": "P-1", "property": "magnetic ground state among collinear orders", "method": {"name": "r²SCAN+U (U = 1 eV on Pu)", "program": "dft", "known_error": "Our tests don't give its error for the magnetic order of a compound of Np or Pu, and it can choose the wrong order, or give one to a crystal that really has none."}, "notes": ["The moments are spins alone, and a site's is that within a sphere whose radius is about 0.4 of its atom's shortest bond.", "The values with spin–orbit coupling rest on a further run, with no atom moved and the spins started along c. All the others leave it out. A small change in an actinide's spin doesn't show that the coupling matters little.", "The moments on plutonium are the spins alone, without the orbital moment, which opposes the spin and is usually as large or larger. The real moments on plutonium, and their order, may be quite different, or they may vanish. With five 5f electrons plutonium's real moment is about 1 μB at most, and with six it is zero, so a larger spin here doesn't mean a larger real moment.", "With spin–orbit coupling a gap in r²SCAN+U is usually too narrow, so it needn't be nearer the real one than the gap without."], "caution": "Some of these results are doubtful; see the notes after them.", "structure": {"cell": {"a": 6.508, "b": 7.069, "c": 8.644, "alpha": 88.9, "beta": 89.77, "gamma": 88.07}, "sites": [["Na", "1a", 0, 0, 0], ["Pu", "1b", 0, 0, 0.5], ["Ge", "2i", 0.472, 0.4625, 0.2393], ["Br", "2i", 0.2253, 0.8212, 0.2557], ["Br", "2i", 0.2487, 0.3336, 0.4717], ["Br", "2i", 0.2636, 0.3465, 0.0254], ["Br", "2i", 0.268, 0.8576, 0.7487]], "relaxed_in": "r²SCAN+U (U = 1 eV on Pu)", "starting_structure": "a calculated one from the Alexandria database"}, "values": {"magnetic_order": "ferromagnetic", "kind_of_order_is_decided_in_this_method": false, "net_moment_μB_per_formula_unit": 5.0, "magnetisation_T": 0.15, "site_moments_μB": {"Pu": 4.81}, "with_spin_orbit": {"sizes_of_spin_moments_μB": {"Pu": 4.64}, "net_spin_moment_μB_per_formula_unit": 4.85}, "without_it_on_the_same_k_points": {"sizes_of_spin_moments_μB": {"Pu": 4.81}, "net_spin_moment_μB_per_formula_unit": 5.0}, "list_of_orders": [{"order": "spins opposed in all of the Pu–Pu pairs at 6.51 Å, none at 7.07 Å and none at 8.64 Å", "energy_meV_per_magnetic_atom": -0.8}, {"order": "spins opposed in all of the Pu–Pu pairs at 6.51 Å, all at 7.07 Å and all at 8.64 Å", "energy_meV_per_magnetic_atom": 0.0}, {"order": "parallel spins", "energy_meV_per_magnetic_atom": 0}, {"order": "spins opposed in none of the Pu–Pu pairs at 6.51 Å, all at 7.07 Å and all at 8.64 Å", "energy_meV_per_magnetic_atom": 0.0}]}, "ground_state": {"method": "r²SCAN+U", "program": "dft", "energy_above_hull_meV_per_atom": 38}, "notes_on_the_results": {"notes": ["By their coarse meshes of k-points, the list's energies can be several meV off.", "The crystal's relaxation began in space group P2/m with 12 atoms in the primitive cell, and didn't keep that symmetry.", "The magnetic order is undecided, since the lowest states are too close to rank with confidence. One of them has opposed spins and no net moment, and the values are for another.", "This is the lowest state found from eight collinear starts. The list's distances and energies, per Pu, are from rougher runs with fewer k-points, on the structure relaxed from parallel spins. With the full k-points, and relaxed only where that promised a gain, the best other state lies within 0.1 meV per Pu of it. The gap depends on the order: in r²SCAN+U and on the same k-points, another state, with opposed spins and no net moment, has a gap that is 0.07 eV wider. The list leaves out further states, from +0.2 up.", "The electrons with a U may settle in several states, and this is the lowest that a search found in this cell. The orbitals with a U have less symmetry than the starting structure, and the atoms were free to follow. An order of f orbitals can distort a crystal far more here than it really does."]}}